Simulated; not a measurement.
{"formula": "Nb7Ga3", "space_group": "C2/m", "property": "electric field gradients and quadrupole couplings", "method": {"name": "r²SCAN", "program": "dft", "known_error": "In our tests on 74 crystals, 83 quadrupole couplings of various elements lay typically 10% from the measured ones, and within 25% four times in five, though small ones can be far off."}, "notes": ["The gradients are for atoms at rest. Vzz is the tensor's principal value of largest size. A coupling is the size of eQVzz/h, for the isotope's tabulated quadrupole moment Q (Stone, IAEA, INDC(NDS)-0833, 2021). A site's number counts its element's sites in the structure's order."], "caution": "Some of these results are doubtful; see the notes after them.", "structure": {"cell": {"a": 14.436, "b": 4.513, "c": 5.558, "beta": 109.77}, "sites": [["Nb", "2a", 0, 0, 0], ["Nb", "4i", 0.1982, 0, 0.7423], ["Nb", "4i", 0.3952, 0, 0.6182], ["Nb", "4i", 0.3982, 0, 0.1173], ["Ga", "2c", 0, 0, 0.5], ["Ga", "4i", 0.1982, 0, 0.2309]], "relaxed_in": "r²SCAN", "starting_structure": "a calculated one from the Alexandria database"}, "values": {"sites": {"Nb1": {"Vzz_1e21_V_per_m2": -9.09, "asymmetry": 0.43, "isotope": "93Nb", "quadrupole_coupling_size_MHz": 70.4, "highest_NQR_line_MHz": 11.6}, "Nb2": {"Vzz_1e21_V_per_m2": 7.57, "asymmetry": 0.02, "isotope": "93Nb", "quadrupole_coupling_size_MHz": 58.6, "highest_NQR_line_MHz": 9.76}, "Nb3": {"Vzz_1e21_V_per_m2": -5.54, "asymmetry": 0.33, "isotope": "93Nb", "quadrupole_coupling_size_MHz": 42.9, "highest_NQR_line_MHz": 7.08}, "Nb4": {"Vzz_1e21_V_per_m2": 2.69, "asymmetry": 0.32, "isotope": "93Nb", "quadrupole_coupling_size_MHz": 20.8, "highest_NQR_line_MHz": 3.43}, "Ga1": {"Vzz_1e21_V_per_m2": -2.2, "asymmetry": 0.03, "Vzz_axis": "at 22° to its shortest bond (to Nb)", "isotope": "69Ga", "quadrupole_coupling_size_MHz": 9.1, "highest_NQR_line_MHz": 4.55}, "Ga2": {"Vzz_1e21_V_per_m2": -2.01, "asymmetry": 0.88, "Vzz_axis": "along b", "isotope": "69Ga", "quadrupole_coupling_size_MHz": 8.33, "highest_NQR_line_MHz": 4.67}}}, "ground_state": {"method": "r²SCAN", "program": "dft", "energy_above_hull_meV_per_atom": 75, "magnetic_order": "none"}, "notes_on_the_results": {"notes": ["By Löwdin's projections, Ga1's p orbital along the axis of Vzz holds 0.86 electrons, and the two across it 0.83 each on average; Ga2's p orbital along the axis of Vzz holds 0.87 electrons, and the two across it 0.83 each on average. These counts move charge from anions to cations, so they compare only between sites with like neighbours, and to about 0.03 electron. In our tests an imbalance of under 0.2 electron followed the gradient poorly.", "At Nb1, Nb2, Nb3 and Nb4, a coarser mesh of k-points may change the gradient by up to a quarter, or by 0.04 × 10²¹ V/m² where it is small.", "Where the asymmetry is near 1, Vzz's sign and axis say little."]}, "run_times": {"this_property": ["r²SCAN single point with electric field gradients, 2 runs (10 atoms): 19 s (1,125 k-points) and 30 s (2,700 k-points) on 16 vCPUs (AMD EPYC).", "r²SCAN single point (10 atoms, 540 k-points): 20 s on 16 vCPUs (Intel Xeon).", "Together these used 18 vCPU-minutes."]}}